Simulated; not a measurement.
{"series": "Ions by the loss of Cl from SiCl₃₋ₙ(OH)ₙ, in the gas", "what_changes": "the number of Cl ligands that OH replaces, n", "about": "These values are gathered from the members' own records, and the series may have further members that aren't given here. A pair of members is compared in the methods that have both. The methods disagree on it if two put it in opposite orders, each by more than any stated margin, and it's otherwise too close to tell if one is within that margin. Signs are counted likewise. A percentage is null where the mean size is within the margin. Agreement between methods doesn't show that they're right.", "quantities": [{"quantity": "the threshold at 0 K of dissociative attachment, with the electron on what is lost, in eV", "methods_and_checks": ["A threshold is the least energy that an electron has to bring for the parts at rest, with no barrier or resonance calculated, and a negative one means that the step gives out energy. Single points in PySCF, in a triple-zeta basis with diffuse functions (quadruple zeta for CCSD(T)), on ωB97X-D3(BJ) structures, with a shared spin–orbit shift and, unless the value is vertical, zero-point energy. A member may never have been made. Each ion has the lowest form that any start reached. Other isomers weren't searched for, and may lie lower. Thresholds of attachment aren't checked against measurements."], "members": [{"member": "e⁻ + SiCl3 → SiCl2 + Cl⁻", "ωB97M-V": -0.88, "PBE0-D3(BJ)": -0.53, "r²SCAN-D4": -0.43, "B2GP-PLYP-D3(BJ)": -0.67, "CCSD(T)": -0.75}, {"member": "e⁻ + SiCl2(OH) → SiCl(OH) + Cl⁻", "ωB97M-V": -1.02, "PBE0-D3(BJ)": -0.65, "r²SCAN-D4": -0.54, "B2GP-PLYP-D3(BJ)": -0.81, "CCSD(T)": -0.87}, {"member": "e⁻ + SiCl(OH)2 → Si(OH)2 + Cl⁻", "ωB97M-V": -1.01, "PBE0-D3(BJ)": -0.63, "r²SCAN-D4": -0.52, "B2GP-PLYP-D3(BJ)": -0.8, "CCSD(T)": -0.87}], "agreement": {"margin": 0.05, "all methods": {"on_each_member's_sign": {"agree": 3, "disagree": 0}, "on_each_pair's_order": {"agree": 2, "disagree": 0, "too_close_to_tell": 1}}, "PBE0-D3(BJ) against ωB97M-V": {"on_each_member's_sign": {"agree": 3, "disagree": 0}, "on_each_pair's_order": {"agree": 2, "disagree": 0, "too_close_to_tell": 1}, "mean_difference": 0.367, "mean_absolute_difference_as_percent_of_the_mean_size": 37.8, "mean_absolute_difference_in_changes_between_members_as_percent_of_their_mean_size": 21.4}, "r²SCAN-D4 against ωB97M-V": {"on_each_member's_sign": {"agree": 3, "disagree": 0}, "on_each_pair's_order": {"agree": 2, "disagree": 0, "too_close_to_tell": 1}, "mean_difference": 0.473, "mean_absolute_difference_as_percent_of_the_mean_size": 48.8, "mean_absolute_difference_in_changes_between_members_as_percent_of_their_mean_size": 28.6}, "B2GP-PLYP-D3(BJ) against ωB97M-V": {"on_each_member's_sign": {"agree": 3, "disagree": 0}, "on_each_pair's_order": {"agree": 2, "disagree": 0, "too_close_to_tell": 1}, "mean_difference": 0.21, "mean_absolute_difference_as_percent_of_the_mean_size": 21.6, "mean_absolute_difference_in_changes_between_members_as_percent_of_their_mean_size": 0.0}, "CCSD(T) against ωB97M-V": {"on_each_member's_sign": {"agree": 3, "disagree": 0}, "on_each_pair's_order": {"agree": 2, "disagree": 0, "too_close_to_tell": 1}, "mean_difference": 0.14, "mean_absolute_difference_as_percent_of_the_mean_size": 14.4, "mean_absolute_difference_in_changes_between_members_as_percent_of_their_mean_size": 14.3}}}, {"quantity": "the threshold at 0 K of dissociative ionisation, in eV", "methods_and_checks": ["A threshold is the least energy that an electron has to bring for the parts at rest, with no barrier or resonance calculated, and a negative one means that the step gives out energy. Single points in PySCF, in a triple-zeta basis with diffuse functions (quadruple zeta for CCSD(T)), on ωB97X-D3(BJ) structures, with a shared spin–orbit shift and, unless the value is vertical, zero-point energy. A member may never have been made. Each ion has the lowest form that any start reached. Other isomers weren't searched for, and may lie lower. The check that follows covers only the members that are marked as within it. On 16 measured thresholds of dissociative ionisation (of halomethanes, three hydrides and three carbonyls), ωB97M-V is off by a mean of 0.25 eV (2.1%), which passes the limit of 3% that was set beforehand, as do its trends."], "members": [{"member": "e⁻ + SiCl3 → SiCl2⁺ + Cl + 2 e⁻", "ωB97M-V": 12.33, "PBE0-D3(BJ)": 12.45, "r²SCAN-D4": 12.47, "B2GP-PLYP-D3(BJ)": 12.33, "CCSD(T)": 12.4}, {"member": "e⁻ + SiCl2(OH) → SiCl(OH)⁺ + Cl + 2 e⁻", "ωB97M-V": 12.01, "PBE0-D3(BJ)": 12.14, "r²SCAN-D4": 12.15, "B2GP-PLYP-D3(BJ)": 12.01, "CCSD(T)": 12.09}, {"member": "e⁻ + SiCl(OH)2 → Si(OH)2⁺ + Cl + 2 e⁻", "ωB97M-V": 11.7, "PBE0-D3(BJ)": 11.83, "r²SCAN-D4": 11.84, "B2GP-PLYP-D3(BJ)": 11.7, "CCSD(T)": 11.8}], "agreement": {"margin": 0.05, "all methods": {"on_each_member's_sign": {"agree": 3, "disagree": 0}, "on_each_pair's_order": {"agree": 3, "disagree": 0}}, "PBE0-D3(BJ) against ωB97M-V": {"on_each_member's_sign": {"agree": 3, "disagree": 0}, "on_each_pair's_order": {"agree": 3, "disagree": 0}, "mean_difference": 0.127, "mean_absolute_difference_as_percent_of_the_mean_size": 1.1, "mean_absolute_difference_in_changes_between_members_as_percent_of_their_mean_size": 1.6}, "r²SCAN-D4 against ωB97M-V": {"on_each_member's_sign": {"agree": 3, "disagree": 0}, "on_each_pair's_order": {"agree": 3, "disagree": 0}, "mean_difference": 0.14, "mean_absolute_difference_as_percent_of_the_mean_size": 1.2, "mean_absolute_difference_in_changes_between_members_as_percent_of_their_mean_size": 0.0}, "B2GP-PLYP-D3(BJ) against ωB97M-V": {"on_each_member's_sign": {"agree": 3, "disagree": 0}, "on_each_pair's_order": {"agree": 3, "disagree": 0}, "mean_difference": 0.0, "mean_absolute_difference_as_percent_of_the_mean_size": 0.0, "mean_absolute_difference_in_changes_between_members_as_percent_of_their_mean_size": 0.0}, "CCSD(T) against ωB97M-V": {"on_each_member's_sign": {"agree": 3, "disagree": 0}, "on_each_pair's_order": {"agree": 3, "disagree": 0}, "mean_difference": 0.0833, "mean_absolute_difference_as_percent_of_the_mean_size": 0.7, "mean_absolute_difference_in_changes_between_members_as_percent_of_their_mean_size": 4.8}}}, {"quantity": "the threshold at 0 K of dissociative attachment, with the electron on what remains, in eV", "methods_and_checks": ["A threshold is the least energy that an electron has to bring for the parts at rest, with no barrier or resonance calculated, and a negative one means that the step gives out energy. Single points in PySCF, in a triple-zeta basis with diffuse functions (quadruple zeta for CCSD(T)), on ωB97X-D3(BJ) structures, with a shared spin–orbit shift and, unless the value is vertical, zero-point energy. A member may never have been made. Each ion has the lowest form that any start reached. Other isomers weren't searched for, and may lie lower. Thresholds of attachment aren't checked against measurements."], "members": [{"member": "e⁻ + SiCl3 → SiCl2⁻ + Cl", "ωB97M-V": 1.63, "PBE0-D3(BJ)": 1.69, "r²SCAN-D4": 1.79, "B2GP-PLYP-D3(BJ)": 1.67, "CCSD(T)": 1.61}, {"member": "e⁻ + SiCl2(OH) → SiCl(OH)⁻ + Cl", "ωB97M-V": 2.24, "PBE0-D3(BJ)": 2.32, "r²SCAN-D4": 2.44, "B2GP-PLYP-D3(BJ)": 2.3, "CCSD(T)": 2.24}], "agreement": {"margin": 0.05, "all methods": {"on_each_member's_sign": {"agree": 2, "disagree": 0}, "on_each_pair's_order": {"agree": 1, "disagree": 0}}, "PBE0-D3(BJ) against ωB97M-V": {"on_each_member's_sign": {"agree": 2, "disagree": 0}, "on_each_pair's_order": {"agree": 1, "disagree": 0}, "mean_difference": 0.07, "mean_absolute_difference_as_percent_of_the_mean_size": 3.6, "mean_absolute_difference_in_changes_between_members_as_percent_of_their_mean_size": 3.3}, "r²SCAN-D4 against ωB97M-V": {"on_each_member's_sign": {"agree": 2, "disagree": 0}, "on_each_pair's_order": {"agree": 1, "disagree": 0}, "mean_difference": 0.18, "mean_absolute_difference_as_percent_of_the_mean_size": 9.3, "mean_absolute_difference_in_changes_between_members_as_percent_of_their_mean_size": 6.6}, "B2GP-PLYP-D3(BJ) against ωB97M-V": {"on_each_member's_sign": {"agree": 2, "disagree": 0}, "on_each_pair's_order": {"agree": 1, "disagree": 0}, "mean_difference": 0.05, "mean_absolute_difference_as_percent_of_the_mean_size": 2.6, "mean_absolute_difference_in_changes_between_members_as_percent_of_their_mean_size": 3.3}, "CCSD(T) against ωB97M-V": {"on_each_member's_sign": {"agree": 2, "disagree": 0}, "on_each_pair's_order": {"agree": 1, "disagree": 0}, "mean_difference": -0.01, "mean_absolute_difference_as_percent_of_the_mean_size": 0.5, "mean_absolute_difference_in_changes_between_members_as_percent_of_their_mean_size": 3.3}}}]}